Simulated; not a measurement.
{"formula": "Ba2ScF8", "space_group": "C2/m", "property": "band gap and magnetic moments under pressure", "method": {"name": "r²SCAN, from cells of slightly less and more volume with the shape and atoms relaxed, at 0 K", "program": "dft", "known_error": "In our tests of r²SCAN on nine mostly stiff crystals without moments, the gap's dE/d ln V was on average 1.0 eV from the measured one and its dE/dP 7 meV per GPa, though a soft crystal's error per GPa can be many times that, and those tests say nothing of a magnet's slopes."}, "notes": ["The remaining notes are on the crystal's structure and ground state.", "Where the moments lie on non-metals, the gap in r²SCAN can be far narrower than a hybrid functional's.", "r²SCAN can choose the wrong magnetic order, or give one to a crystal that really has none."], "caution": "Some of these results are doubtful; see the notes after them.", "structure": {"cell": {"a": 15.322, "b": 4.324, "c": 5.323, "beta": 109.93}, "sites": [["Ba", "4i", 0.3272, 0, 0.317], ["Sc", "2a", 0, 0, 0], ["F", "4i", 0.0843, 0, 0.3795], ["F", "4i", 0.1173, 0, 0.9175], ["F", "4i", 0.2773, 0, 0.7526], ["F", "4i", 0.4963, 0, 0.1748]], "relaxed_in": "r²SCAN", "starting_structure": "a calculated one from the Alexandria database"}, "values": {"gap_slope_with_pressure_meV_per_GPa": null, "gap_slope_with_log_volume_eV": null, "least_direct_gap_slope_with_log_volume_eV": 0.7, "log_moment_slope_with_log_volume": 0.03, "hydrostatic_bulk_modulus_GPa": 27.4}, "ground_state": {"method": "r²SCAN", "program": "dft", "energy_above_hull_meV_per_atom": 111, "band_gap_eV": 0.38, "magnetic_order": "ferromagnetic", "kind_of_order_is_decided_in_this_method": false}, "notes_on_the_results": {"notes": ["With 1% less and more volume (steps of 0.01 in ln V), and the shape and atoms relaxed, in the same magnetic order, the pressure changes by +0.32 and −0.23 GPa, which is a bulk modulus of 27.4 GPa. Each 1% of volume changes a by 1.20%, b by −0.18% and c by −0.23%, and the angles too.", "The r²SCAN gap changes by 0 meV when squeezed and by −11 meV when stretched. Those make no single slope. The squeezed side alone gives a dE/d ln V of −0.02 eV and the stretched side −1.10, and neither counts as a result.", "The least direct gap changes by −7 meV when squeezed and by +7 meV when stretched, so its dE/d ln V is 0.70 eV and its dE/dP is −25.5 meV per GPa.", "The integral of the spin density's size, which is 0.10 μB per atom, changes by −0.03% when squeezed and by +0.02% when stretched, so d ln m/d ln V is 0.03. The net moment doesn't change.", "Its elastic constants didn't settle whether the structure is mechanically stable, and these results are for it with its symmetry kept.", "A slope of under 1 eV in the volume is within the method's error, so even its sign is unsure.", "The remaining notes are on the crystal's structure and ground state.", "The magnetic order is undecided, since the lowest states are too close to rank with confidence.", "The gap depends on the order: in r²SCAN and on the same k-points, another state, with opposed spins and no net moment, has a gap that is 0.15 eV wider."]}, "run_times": {"this_property": ["r²SCAN relaxation in a fixed cell, 9 runs (11 atoms, 243 k-points, spin-polarised): from 14 s (1 step) to 32 s (5 steps) on 16 vCPUs, summing to 3.4 min.", "r²SCAN single point with band energies, 3 runs (11 atoms, 243 k-points, spin-polarised): from 13 s (bands at 58 k-points) to 18 s (bands at 59 k-points) on 16 vCPUs, summing to 47 s.", "Together these used 67 vCPU-minutes."]}}